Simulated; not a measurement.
{"formula": "Sn3Sb2As", "space_group": "I4/mmm", "property": "optical response and colour of a metal", "method": {"name": "r²SCAN+rVV10", "program": "dft", "known_error": "In our tests on 21 metals, its reflectance near 633 nm missed the measured one by 4 percentage points in the median, but by 19 to 28 in copper, TiN and AuAl₂, and in an earlier test by 38 in VN."}, "notes": ["The spectrum is that of independent particles, without local fields or spin–orbit coupling. The free electrons' damping isn't calculated, but taken as 0.1 eV. The transitions between bands are smeared by 0.1 eV, and their lifetimes, which would smooth peaks and dips, are left out.", "A reflectance is a flat surface's at normal incidence, and the colour is that of its mirror reflection in daylight. They and ε are means over polarisations. The film is free-standing and has that mean ε, and the sunlight is AM1.5G. The sphere is far smaller than the wavelength, and a value for a range is a mean over photon energy.", "The lowest plasmon is taken as the first energy at which ε₁ rises through zero with an ε₂ under 2, or under 5 if that zero is sharp. The strongest peak of energy loss can lie far higher. Over 8 eV ε₁ often grazes zero, so the plasmon can be many eV wide, and another zero could have counted. Its energy hasn't been tested against measurement."], "values": {"unscreened_plasma_energy_of_free_electrons_eV": 7.74, "least_unscreened_plasma_energy_over_polarisations_eV": 7.68, "polarisation_of_plasmon_and_onset": "none, as they are those of the mean ε", "lowest_plasmon_eV": 15.14, "interband_onset_eV": null, "reflectance_percent": {"450 nm": 82, "550 nm": 82, "633 nm": 81, "650 nm": 81}, "permittivity_at_633_nm": {"ε1": -34, "ε2": 31}, "interband_ε2": {"0.5 eV": 93, "0.75 eV": 28, "1 eV": 41, "1.25 eV": 70, "1.5 eV": 54, "2 eV": 28, "3 eV": 7.9, "5 eV": 2.3}, "plasmonic_quality_−ε1/ε2_at_633_nm": 1.1, "colour_CIELAB": {"L*": 92, "a*": 0, "b*": -1, "C*": 1}, "sunlight_absorbed_by_an_opaque_piece_percent": 19, "daylight_through_a_10_nm_film_percent": 12, "width_of_hyperbolic_range_eV": 0.0, "absorption_of_a_small_sphere_in_water_um2_per_um3": {"400 to 700 nm": 6.1, "700 to 1350 nm": 2.1}, "mean_interband_ε2_from_800_to_2500_nm": 52}, "structure": {"cell": {"a": 4.239, "c": 17.926}, "sites": [["Sn", "2a", 0, 0, 0], ["Sn", "4e", 0, 0, 0.3422], ["Sb", "4e", 0, 0, 0.168], ["As", "2b", 0, 0, 0.5]], "relaxed_in": "r²SCAN+rVV10", "starting_structure": "a calculated one from the Alexandria database"}, "ground_state": {"method": "r²SCAN+rVV10", "program": "dft", "energy_above_hull_meV_per_atom": 29, "magnetic_order": "none"}, "notes_on_the_results": {"notes": ["The free electrons' plasma energy is 7.74 eV (7.7 across c and 7.9 along c). With the transitions between bands, the lowest plasmon lies at 15.14 eV, where the mean ε₁ rises through zero and ε₂, with the free electrons' part, is 0.21.", "Up to 8 eV, the mean ε₂ of the transitions between bands has local peaks of 127 at 0.4 eV, 72 at 1.3 eV and 6.8 at 6.0 eV. It is already over 1 at 0.3 eV, the lowest energy that is looked at, so no onset is given. A clear window, in which it stays under 1 just above the plasmon, is looked for only where the plasmon lies under 5 eV.", "Between 0.5 and 5 eV, a small sphere of it in water absorbs with its most prominent peak at 4.72 eV, where its cross-section for each volume is 267 μm² per μm³ and ε is −3.6 + 1.8i for the polarisation that absorbs most. The sphere's plasmon needs ε₁ near −3.5 and a small ε₂."]}, "run_times": {"this_property": ["r²SCAN+rVV10 single point with independent-particle optics (6 atoms, 400 k-points, 200-point k-mesh for the optics, 90 bands, k·p interpolation between the k-points): 70 s on 4 vCPUs (AMD EPYC)."]}}